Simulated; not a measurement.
{"formula": "C2H6MnO6", "space_group": "P2_1/c", "property": "Bader charges", "method": {"name": "r²SCAN+U+rVV10 (U = 1.7 eV on Mn), with Bader's analysis of the density", "program": "our DFT code", "known_error": "In our tests on over 100 crystals, our DFT code's and VASP's mean charges of an element differed by 0.01 e in the median, and by about 0.3 e at most, in perchlorates, where our DFT code's match a calculation with all the electrons."}, "notes": ["Sites are numbered by element in the order of the structure's list, and are given only where an element's atoms differ by 0.05 e or more.", "A Bader charge is not an oxidation state: in a salt it's usually smaller, and in an alloy it also counts how the atoms share the space.", "Our own script averages the atoms' charges, and gives any maximum of the density on a bond between two like atoms of a non-metal or metalloid to those atoms.", "The remaining notes are on the crystal's structure and ground state.", "In our tests on oxides of divalent Mn or Ni, the gap in r²SCAN with a U was mostly too narrow, by up to 1.8 eV.", "r²SCAN+U+rVV10 can choose the wrong magnetic order, or give one to a crystal that really has none."], "values": {"mean_charges_e": {"Mn": 1.61, "H": 0.46, "C": 1.7, "O": -1.29}, "charges_of_unlike_sites_e": {"H1": 0.65, "H2": 0.12, "H3": 0.64, "H4": 0.63, "H5": 0.64, "H6": 0.09}, "mean_basin_volumes_Å3": {"Mn": 10.2, "H": 3.2, "C": 6.2, "O": 17.1}}, "structure": {"cell": {"a": 8.724, "b": 7.045, "c": 9.565, "beta": 98}, "sites": [["Mn", "2a", 0, 0, 0], ["Mn", "2d", 0.5, 0, 0.5], ["H", "4e", 0.0441, 0.1516, 0.2777], ["H", "4e", 0.1658, 0.0424, 0.624], ["H", "4e", 0.2086, 0.1027, 0.2347], ["H", "4e", 0.262, 0.6282, 0.4496], ["H", "4e", 0.2988, 0.088, 0.9815], ["H", "4e", 0.4031, 0.7572, 0.7494], ["C", "4e", 0.1658, 0.5974, 0.0726], ["C", "4e", 0.481, 0.1902, 0.2083], ["O", "4e", 0.0566, 0.7092, 0.0867], ["O", "4e", 0.0999, 0.1253, 0.1971], ["O", "4e", 0.2262, 0.002, 0.9249], ["O", "4e", 0.2759, 0.6361, 0.0041], ["O", "4e", 0.4111, 0.088, 0.2866], ["O", "4e", 0.4261, 0.2624, 0.5845]], "relaxed_in": "r²SCAN+U+rVV10 (U = 1.7 eV on Mn)", "starting_structure": "a measured one from the Crystallography Open Database"}, "ground_state": {"method": "r²SCAN+U+rVV10", "program": "our DFT code", "energy_above_hull_meV_per_atom": 89, "magnetic_order": "antiferromagnetic"}, "run_times": {"this_property": ["Our DFT code, r²SCAN+U+rVV10 single point with Bader charges (60 atoms, 72 k-points, spin-polarised): 2.0 min on 16 vCPUs (AMD EPYC)."]}}